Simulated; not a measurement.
{"formula": "Na2Pa2HfSe6", "space_group": "C2/m", "property": "Bader charges", "method": {"name": "r²SCAN+rVV10, with Bader's analysis of the density", "program": "our DFT code", "known_error": "In our tests on over 100 crystals, our DFT code's and VASP's mean charges of an element differed by 0.01 e in the median, and by about 0.3 e at most, in perchlorates, where our DFT code's match a calculation with all the electrons."}, "notes": ["A Bader charge is not an oxidation state: in a salt it's usually smaller, and in an alloy it also counts how the atoms share the space.", "Our own script averages the atoms' charges, and gives any maximum of the density on a bond between two like atoms of a non-metal or metalloid to those atoms.", "Electrons between the atoms, as in an electride, count as an atom's unless the density has a maximum there.", "The values leave out spin–orbit coupling.", "The remaining notes are on the crystal's structure and ground state.", "Few compounds of Pa have been made, so a missing competing phase is likelier than usual.", "A partly filled 5f shell has several states in r²SCAN, and a calculation can end in one that is up to 0.1 eV per atom above the lowest, with another gap and another ranking of the magnetic orders.", "r²SCAN puts the filled 5f levels of protactinium too high and the empty ones too low, which can close a gap.", "r²SCAN+rVV10 can give a metal moments that are too large, or that the real one lacks, and can choose the wrong order."], "caution": "The crystal's structure or ground state is in some doubt; see the notes after the results.", "values": {"mean_charges_e": {"Na": 0.86, "Pa": 1.91, "Hf": 1.89, "Se": -1.24}, "mean_basin_volumes_Å3": {"Na": 9.4, "Pa": 21.7, "Hf": 14.5, "Se": 35.2}}, "structure": {"cell": {"a": 6.962, "b": 11.768, "c": 7.408, "beta": 107.71}, "sites": [["Na", "4g", 0, 0.1736, 0], ["Pa", "4h", 0, 0.3402, 0.5], ["Hf", "2c", 0, 0, 0.5], ["Se", "4i", 0.2301, 0, 0.2598], ["Se", "8j", 0.2348, 0.1595, 0.7304]], "relaxed_in": "r²SCAN+rVV10", "starting_structure": "a calculated one from the Alexandria database"}, "ground_state": {"method": "r²SCAN+rVV10", "program": "our DFT code", "energy_above_hull_meV_per_atom": 72, "magnetic_order": "antiferromagnetic", "kind_of_order_is_decided_in_this_method": false}, "notes_on_the_results": {"notes": ["The remaining notes are on the crystal's structure and ground state.", "The ground state's moments on protactinium are the spins alone, without the orbital moments that spin–orbit coupling brings. The real moments on protactinium, and their order, may be quite different, or they may vanish.", "The magnetic order is undecided, since the lowest states are too close to rank with confidence."]}, "run_times": {"this_property": ["Our DFT code, r²SCAN+rVV10 single point with Bader charges (22 atoms, 168 k-points, spin-polarised): 6.0 min on 16 vCPUs (Intel Xeon)."]}}